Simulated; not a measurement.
{"formula": "Zn2Si2As3P", "space_group": "C2", "property": "point defect", "of": {"defect": "As on P's site"}, "method": {"name": "r²SCAN supercell at one k-point, searched from several starting structures in PBEsol, corrected for its size, and set against HSE06's band edges", "program": "VASP 6.6.1, with our DFT code for the band edges and the permittivity, and pydefect 0.10.1 for the correction", "known_error": "This sort of defect wasn't checked systematically, but donors' levels deeper than 0.1 eV were 0.4 eV from measured ones on average, and anion vacancies' 0.6 eV; formation energies were 0.5 eV off for Schottky and Frenkel pairs, nearly all in halides, and a like calculation of neutral oxygen vacancies was 0.8 eV off."}, "notes": ["Charges from +2 to −2 were calculated, in a supercell of 48 atoms whose images lie 10.3 Å apart. There, at one mean-value k-point, away from Γ, VASP relaxed 13 defect structures with PBEsol, and then, with r²SCAN, the best at each charge that the defect held. A relaxation stops, often at its first step in the second functional, once it is predicted to gain under 4 meV more in the first or 8 meV in the second, and that gain is counted. One that runs out of steps may have up to 50 meV left. The size correction (after Kumagai and Oba) uses a static permittivity of 12.2 to 12.3 by axis.", "An electron that might trap itself beside it wasn't sought. Only the nearest neighbours are listed, so longer bonds may be left out.", "The remaining notes are on the crystal's structure and ground state.", "The gap in r²SCAN is typically 20 to 30% too narrow, by our tests."], "values": {"host_band_gap_eV": 1.79, "stable_charges": [0], "transition_levels": [], "formation_energy_with_fermi_level_at_valence_band_top_eV": {"0": -0.01}, "formation_energy_with_fermi_level_in_mid_gap_eV": -0.01, "growth_for_these_energies": {"favours_the_defect": "most", "chemical_potentials_from_elements_at_0_K_eV": {"As": -0.56, "P": -0.81}, "in_equilibrium_with": ["solid ZnSiAs₂ from the Materials Project"]}}, "structure": {"cell": {"a": 12.112, "b": 5.557, "c": 5.537, "beta": 116.85}, "sites": [["Zn", "4c", 0.1212, 0, 0.8621], ["Si", "4c", 0.1232, 0.514, 0.3786], ["As", "2a", 0, 0.2726, 0], ["As", "4c", 0.2499, 0.7599, 0.2611], ["P", "2b", 0, 0.74, 0.5]], "relaxed_in": "r²SCAN", "starting_structure": "a calculated one from the Materials Project"}, "ground_state": {"method": "r²SCAN", "program": "our DFT code", "energy_above_hull_meV_per_atom": 4, "magnetic_order": "none"}, "notes_on_the_results": {"notes": ["Aligned by the mean electrostatic potential, HSE06's valence-band top lies 0.24 eV below r²SCAN's, and its conduction-band bottom 0.12 eV above r²SCAN's, whose gap is 1.43 eV with the supercell's settings. Unless it is said below, a deep level stays put while those edges move, so its depth changes by that edge's shift.", "The defect is neutral at every Fermi level, with no level in the gap.", "At a charge of 0, it has 2 Si at 2.35 Å and 2 Zn at 2.44 Å, where P had 2 Si at 2.27 Å and 2 Zn at 2.37 Å.", "These energies put the crystal 4 meV per atom above its competing phases of other formulas, which is within the functional's error, so it is taken as level with them, which narrows the chemical potentials' range or fixes them.", "When neutral it costs about nothing, so it mixes freely with the host."]}, "run_times": {"this_property": ["Our DFT code, r²SCAN single point (8 atoms, 60 k-points): 9 s on 4 vCPUs (AMD EPYC).", "Our DFT code, HSE06 single point with band energies (8 atoms, 5×5×5 k-mesh, bands at 3 k-points): 1.8 min on 16 vCPUs (AMD EPYC).", "Our DFT code, r²SCAN single point with band energies (8 atoms, 135 k-points, bands at 4 k-points): 13 s on 4 vCPUs (AMD EPYC).", "Our DFT code, r²SCAN DFPT Γ-point phonons, permittivity and Born charges with their ground state (8 atoms, 128 k-points, 9×9×9 k-mesh for the density and further k-points of its own for the field's response): 88 s on 16 vCPUs (AMD EPYC).", "pydefect, finite-size charge corrections, 12 runs: 1 to 4 s each on 4 vCPUs (Intel Xeon), summing to 30 s.", "Its runs, timed or not, include those on the perfect crystal, and any on an element, but not those behind its hull of competing phases."]}}